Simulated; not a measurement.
{"formula": "Sr2LaIn2Sb4", "space_group": "C2/m", "property": "electric field gradients and quadrupole couplings", "method": {"name": "r²SCAN+rVV10", "program": "dft", "known_error": "In our tests on 74 crystals, 83 quadrupole couplings of various elements lay typically 10% from the measured ones, and within 25% four times in five, though small ones can be far off."}, "notes": ["The gradients are for atoms at rest. Vzz is the tensor's principal value of largest size. A coupling is the size of eQVzz/h, for the isotope's tabulated quadrupole moment Q (Stone, IAEA, INDC(NDS)-0833, 2021). A site's number counts its element's sites in the structure's order.", "Spin–orbit coupling is left out, which can move the gradients at and beside In and Sb. In our tests it moved some heavy elements' by next to nothing, and Bi's in Bi₂Se₃ by over half."], "caution": "Some of these results are doubtful; see the notes after them.", "structure": {"cell": {"a": 16.503, "b": 4.697, "c": 7.944, "beta": 107.66}, "sites": [["Sr", "4i", 0.1281, 0, 0.5656], ["La", "2a", 0, 0, 0], ["In", "4i", 0.3314, 0, 0.0002], ["Sb", "4i", 0.2134, 0, 0.2236], ["Sb", "4i", 0.5112, 0, 0.7185]], "relaxed_in": "r²SCAN+rVV10", "starting_structure": "a calculated one from the Alexandria database"}, "values": {"sites": {"Sr": {"Vzz_1e21_V_per_m2": 1.63, "asymmetry": 0.04, "isotope": "87Sr", "quadrupole_coupling_size_MHz": 12.0, "highest_NQR_line_MHz": 2.0}, "La": {"Vzz_1e21_V_per_m2": 6.69, "asymmetry": 0.23, "isotope": "139La", "quadrupole_coupling_size_MHz": 33.3, "highest_NQR_line_MHz": 7.1}, "In": {"Vzz_1e21_V_per_m2": 5.71, "asymmetry": 0.92, "isotope": "115In", "quadrupole_coupling_size_MHz": 107, "highest_NQR_line_MHz": 16.5}, "Sb1": {"Vzz_1e21_V_per_m2": -16.3, "asymmetry": 0.48, "Vzz_axis": "at 71° to its shortest bond (to In)", "isotope": "121Sb", "quadrupole_coupling_size_MHz": 214, "highest_NQR_line_MHz": 61.8}, "Sb2": {"Vzz_1e21_V_per_m2": 29.0, "asymmetry": 0.14, "Vzz_axis": "towards a neighbouring In", "isotope": "121Sb", "quadrupole_coupling_size_MHz": 381, "highest_NQR_line_MHz": 114}}}, "ground_state": {"method": "r²SCAN+rVV10", "program": "dft", "energy_above_hull_meV_per_atom": 106, "magnetic_order": "none"}, "notes_on_the_results": {"notes": ["By Löwdin's projections, Sb1's p orbital along the axis of Vzz holds 1.33 electrons, and the two across it 1.17 each on average; Sb2's p orbital along the axis of Vzz holds 1.04 electrons, and the two across it 1.34 each on average. These counts move charge from anions to cations, so they compare only between sites with like neighbours, and to about 0.03 electron. In our tests such counts followed large changes of a gradient, but not always those of about 10%.", "At Sr, La and In, a coarser mesh of k-points may change the gradient by up to a quarter, or by 0.04 × 10²¹ V/m² where it is small.", "Where the asymmetry is near 1, Vzz's sign and axis say little."]}, "run_times": {"this_property": ["r²SCAN+rVV10 single point with electric field gradients, 2 runs (9 atoms): 18 s (640 k-points) and 77 s (1,440 k-points) on 16 vCPUs.", "r²SCAN+rVV10 single point (9 atoms, 324 k-points): 34 s on 16 vCPUs (Intel Xeon).", "Together these used 34 vCPU-minutes."]}}